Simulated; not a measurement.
{"formula": "Sn2(SO4)3", "space_group": "P-1", "property": "large polarons", "method": {"name": "r²SCAN, by Fröhlich's model and Feynman's solution of it, from the band masses, the Born charges and the vibrations at Γ", "program": "dft", "known_error": "In our tests on six simple semiconductors and halides, the electrons' coupling lay within 20% of the value that follows from measurements in five (listed by Devreese, arXiv:cond-mat/0004497) and was half of it in CuCl (whose measured phonon we took from memory), and holes, edges of d or f bands and compounds of Pb, Bi or Po weren't tested."}, "notes": ["Spin–orbit coupling is left out. Where an edge is made of the levels of Sn, other than s levels, it can change that carrier's mass severalfold, and the other values change with the mass.", "Masses are in electron masses, at the polar phonons' energy from each band edge, and α is the Fröhlich coupling. The model leaves out short-range forces, which can trap a carrier whatever its α.", "Here k is in the reciprocal vectors of the cell that is given.", "The remaining notes are on the crystal's structure and ground state.", "The gap in r²SCAN is typically 20 to 30% too narrow, by our tests."], "caution": "Some of these results are doubtful; see the notes after them.", "values": {"electron_frohlich_coupling": 9.04, "electron_polaron_binding_meV": null, "electron_polaron_mass_m_e": null, "hole_frohlich_coupling": 11.0, "hole_polaron_binding_meV": null, "hole_polaron_mass_m_e": null, "mean_longitudinal_polar_phonon_meV": 34}, "structure": {"cell": {"a": 4.866, "b": 8.196, "c": 12.192, "alpha": 89.03, "beta": 86.52, "gamma": 73.25}, "sites": [["Sn", "1a", 0, 0, 0], ["Sn", "1b", 0, 0, 0.5], ["Sn", "2i", 0.2101, 0.4787, 0.2439], ["S", "2i", 0.1388, 0.8433, 0.7501], ["S", "2i", 0.3689, 0.2855, 0.5146], ["S", "2i", 0.3654, 0.2787, 0.9579], ["O", "2i", 0.0436, 0.7011, 0.7125], ["O", "2i", 0.0585, 0.0676, 0.1566], ["O", "2i", 0.109, 0.9748, 0.6613], ["O", "2i", 0.1951, 0.3579, 0.6108], ["O", "2i", 0.2065, 0.3582, 0.0564], ["O", "2i", 0.2795, 0.1391, 0.4688], ["O", "2i", 0.2917, 0.1146, 0.9339], ["O", "2i", 0.3139, 0.7768, 0.0243], ["O", "2i", 0.3248, 0.7912, 0.4511], ["O", "2i", 0.3217, 0.3847, 0.8609], ["O", "2i", 0.3746, 0.4025, 0.4241], ["O", "2i", 0.4346, 0.7893, 0.7814]], "relaxed_in": "r²SCAN", "starting_structure": "a calculated one from the Open Quantum Materials Database"}, "ground_state": {"method": "r²SCAN", "program": "dft", "energy_above_hull_meV_per_atom": 1, "magnetic_order": "none"}, "notes_on_the_results": {"notes": ["ε∞ is 2.95 and ε₀ is too large to be sure of, and 1/ε∞ − 1/ε₀, as a mean over directions, is 0.273. The longitudinal polar modes that screen most lie between 9 and 153 meV. One mean stands for them only roughly.", "Electrons, at a point near k = (0.1, −0.16, 0.1): the conductivity mass is 2.0, and α uses ⟨√m⟩² = 2.2. Summed over the polar modes, α is 9.04, and with a mean phonon of 35 meV the length √(ħ/2mω) is 7.1 Å. The polaron is bound by 401 meV, and its mass is 260. With the band's anisotropy, the coupling is taken to add to the polaron's mass as α = 10.34 would in a round band. By direction and band, the masses run from about 1.1 to 4.6 or more, so one mass stands for them only roughly. The polaron's binding and mass count as no value, since so strongly coupled a carrier may well trap itself and hop, which a large polaron's model doesn't describe.", "Holes, at the zone-boundary point k = (0.5, 0, 0.5): the conductivity mass is 2.2, and α uses ⟨√m⟩² = 3.4. Summed over the polar modes, α is 10.96, and with a mean phonon of 36 meV the length √(ħ/2mω) is 5.6 Å. The polaron is bound by 555 meV, and its mass is 2500. With the band's anisotropy, the coupling is taken to add to the polaron's mass as α = 16.13 would in a round band. By direction and band, the masses run from about 1.0 to 56 or more, so one mass stands for them only roughly. The polaron's binding and mass count as no value, since so strongly coupled a carrier may well trap itself and hop, which a large polaron's model doesn't describe."]}, "run_times": {"this_property": ["r²SCAN DFPT Γ-point phonons, permittivity and Born charges with their ground state (34 atoms, 24 k-points, further k-points of its own for the field's response): 3.5 min on 16 vCPUs (Intel Xeon).", "r²SCAN single point with band energies, 3 runs (34 atoms, 24 k-points): from 4 s (bands at 1 k-point) to 37 s (bands at 189 k-points) on 16 vCPUs, summing to 69 s.", "Together these used 75 vCPU-minutes."]}}